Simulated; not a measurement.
{"formula": "BaCu2Te2", "space_group": "Pnma", "property": "surface energy and band edges", "of": {"face": "(2 1 0)", "termination": "Cu, with Cu at 0.14 Å and Ba at 0.44 Å beneath it as cut"}, "method": {"name": "r²SCAN+rVV10 on a slab", "program": "dft", "known_error": "In our r²SCAN tests on ten faces, ionisation energies were 0.8 eV too low on average and up to 1.7 (MgO and ZnO), and seven faces' affinities 0.4 eV off on average and up to 1.2; the surface energy is untested."}, "notes": ["The slab is bare and stoichiometric. A learned potential (PET-OMat) chose its cut and starting positions, from which r²SCAN+rVV10 relaxed it, with its middle held. A reconstruction may have been missed.", "The remaining notes are on the crystal's structure and ground state.", "r²SCAN+rVV10 puts Cu's and Ag's filled d levels too high, so such a compound's gap is typically 0.6 to 1.1 eV too narrow, and can close.", "With spin–orbit coupling a gap in r²SCAN+rVV10 is usually too narrow, so it needn't be nearer the real one than the gap without."], "caution": "Some of these results are doubtful; see the notes after them.", "structure": {"cell": {"a": 10.025, "b": 4.42, "c": 11.434}, "sites": [["Ba", "4c", 0.242, 0.25, 0.1772], ["Cu", "4c", 0.0542, 0.25, 0.887], ["Cu", "4c", 0.0749, 0.25, 0.4558], ["Te", "4c", 0.3401, 0.25, 0.4613], ["Te", "4c", 0.4765, 0.25, 0.8307]], "relaxed_in": "r²SCAN+rVV10", "starting_structure": "a calculated one from the Materials Project", "slab": {"atoms": 120, "thickness_A": 19.9, "surface_cell": {"a": 11.43, "b": 13.37, "gamma": 90.0}}}, "values": {"surface_energy_J_per_m2": 0.57, "ionisation_energy_eV": 3.95, "electron_affinity_eV": 3.21, "gap_at_face_eV": 0.74, "tensile_surface_stress_averaged_over_directions_N_per_m": -0.1, "outer_atoms_move_out_from_slab_middle_A": {"Cu": -0.87}}, "ground_state": {"method": "r²SCAN+rVV10", "program": "dft", "energy_above_hull_meV_per_atom": 16, "magnetic_order": "none"}, "notes_on_the_results": {"notes": ["Those differ slightly, which adds to the error of any difference between the runs, and can by itself fail a check.", "Relaxing forms new Cu–Cu bonds of 2.50 Å in place of severed ones.", "It moves Cu atoms by up to 1.1 Å, so the values are of a face that has rearranged, and may no longer end as it was cut.", "HSE06 wasn't run on this slab, and so gives no band edges, but it gives the crystal a gap of 1.23 eV.", "The cut breaks 7.9 Ba–Te (3.41 to 3.59 Å) and 7.9 Cu–Te (2.59 to 2.68 Å) bonds per nm², besides 1.3 Cu–Cu (2.86 Å) contacts, for the two new faces together.", "The values leave out spin–orbit coupling, which takes the crystal's gap from 0.74 to 0.63 eV, and can move both band edges.", "Another cut of this face, which the learned potential puts about as low or lower, wasn't calculated to the end or failed a check.", "The remaining notes are on the crystal's structure and ground state.", "Learned potentials relaxed some other structures of this formula and put them higher, and DFT didn't calculate them, so one may still be lower.", "The ground state's band edges weren't searched for again with spin–orbit coupling, so its gap with that may be too wide."]}, "run_times": {"this_property": ["The learned potential PET-OMat, first guess at the structure, which DFT may not use (20 atoms): 14 s on 4 vCPUs (AMD EPYC).", "The learned potential PET-OMat, screening and relaxations of candidate slabs, 3 runs (at most 128 atoms): from 37 s (1 face) to 9.8 min (13 faces) on 16 vCPUs (AMD EPYC), summing to 12 min.", "r²SCAN+rVV10 single point, 12 runs: from 11 s (20 atoms, 63 k-points) to 8.0 min (120 atoms, 25 k-points, cell with vacuum) on 16 vCPUs (AMD EPYC), summing to 20 min.", "r²SCAN+rVV10 single point, 5 runs (20 atoms): from 19 s (99 k-points) to 90 s (500 k-points) on 4 vCPUs (AMD EPYC), summing to 3.4 min.", "r²SCAN+rVV10 relaxation in a fixed cell, 8 runs (cell with vacuum): from 20 s (20 atoms, 15 k-points, 5 steps) to 3.1 min (120 atoms, 4 k-points, 5 steps) on 16 vCPUs (AMD EPYC), summing to 10 min.", "r²SCAN+rVV10 single point with band energies, 5 runs: from 11 s (20 atoms, 63 k-points, bands at 1 k-point) to 6.9 min (120 atoms, 9 k-points, bands at 12 k-points, cell with vacuum) on 16 vCPUs (AMD EPYC), summing to 12 min.", "r²SCAN+rVV10 single point with band energies (20 atoms, 32 k-points, bands at 1 k-point): 30 s on 4 vCPUs (AMD EPYC).", "HSE06 single point with band energies (20 atoms, 32 k-points, bands at 1 k-point): 32 s on 32 vCPUs (AMD EPYC).", "HSE06 single point (20 atoms, 32 k-points): 93 s on 32 vCPUs (AMD EPYC).", "HSE06 single point, 3 runs (8 k-points, cell with vacuum): from 58 s (20 atoms) to 3.6 min (40 atoms) on 16 vCPUs (AMD EPYC), summing to 5.6 min.", "Together these used 17 vCPU-hours.", "These runs were for 5 cuts of its faces together."]}}